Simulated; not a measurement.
{"property": "binding energies and charge levels of a defect pair", "host": "wurtzite ZnO", "formula": "ZnO", "space_group": "P6_3mc", "defect": "In on a site of Zn next to S on a site of O", "symbol": "In_Zn–S_O", "method": "The defects' values and the gaps are calculated by DFT, and not measured. The main ones are the hybrid HSE06's, with PBE0's and r²SCAN's beside them where those were obtained. The program is the DFT code, a plane-wave PAW code, at 420 eV, with one mean-value k-point in each supercell. In every functional the cell is held at r²SCAN's lattice, and the host's sites and the distances between them are r²SCAN's. At each charge r²SCAN relaxed many starts in the small cell (sites, bonds made or broken, spins and random moves), and the best of those in the main cell. HSE06 then relaxed the best few at the charges that might be stable, with further starts where a carrier might settle on one atom. PBE0, whose gap is wider, relaxed HSE06's lowest states again. Charged cells have Kumagai and Oba's correction (Phys. Rev. B 89, 195205), by our own code, with the static permittivity. Band edges are the perfect crystal's in the same functional, a hybrid's from a coarse mesh plus r²SCAN's change to a fine one, and they aren't shifted to the measured gap. As a check of the size, r²SCAN's lowest structures were relaxed again in the large cell. There is no spin–orbit coupling, dispersion term or vibrational energy. Each run's spin is collinear and fixed. Open shells with no net spin were tried only on dangling bonds in a covalent crystal, or where some moments had turned over by themselves. Holes on separate anions were mostly tried only with parallel spins, so their net spin is undecided.", "known_error": "Against 60 measured levels of pairs, most of them in Si and none a deep one in an oxide, this method's HSE06 missed by 0.09 eV on average and by at most 0.42, so close levels or spins may be in the wrong order, and 14 of the 60 came out metastable or at or beyond a band's edge. Against 18 measured binding energies HSE06 missed by 0.21 eV on average and by at most 0.74, nearly always binding too strongly. Other functionals' values weren't checked against measurements. Levels in wide-gap oxides and nitrides are probably less sure, since they move with the share of exact exchange. The large cell moved about 95% of r²SCAN's levels and bindings by 0.09 eV or less, though it tends to move a layered host's further. Searching 61 defects again, with three times the random moves, found a lower state in HSE06 for 5 of them, by 0.2 to 0.5 eV, and at 7 of 183 stable charges.", "definitions": "The two parts are nearest neighbours of their kinds of site, and an interstitial lies beside its partner or on an atom beside it. A binding energy is the separate parts' energy less the pair's, so it's positive where they attract. At a fixed charge the parts share it in the cheapest way that their counted states allow, which may leave a hole (h⁺) or an electron (e⁻) to the crystal. At a given Fermi level each has its own stable charge, and electrons come and go at that level. A neutral defect is the lowest of its neutral state and its charged ones with their carriers given to the crystal, at the band's edge or self-trapped. Each charge has the lowest sites, shape and spin that were found for it, so a level may join states on unlike sites. Levels are thermodynamic. Stable charges, structures and unlabelled values are HSE06's. A level at or just beyond an edge is of a localised state, and may lie inside the real gap, above all where HSE06's is too narrow. Another functional's values are for the same charges, from its own valence band, and may lie outside its own gap. They're left out where no such state was obtained in it, or its lowest isn't counted. A state isn't counted if a carrier has over 30% of its weight spread on the far half of the atoms, so shallow, hydrogen-like levels are missing, and such a donor or acceptor shows as charged across the gap. Nor is one in which the host breaks down at an extreme charge, by joining its anions with more holes than the parts bring or by further atoms leaving their sites, though most that have a milder charge's shape do count, as do most pairs with v_O at +2. Such states weren't searched in full. A state's energy is its cell's less the perfect cell's, with its electrons exchanged at the valence band's top and no reservoir for its atoms. Its nearest atoms are in Å from its middle. An atom's moment is the spin in its share of the cell, which can be a neighbour's dangling bond's. A small v is a vacancy.", "notes_with_values_in_HSE06_unless_they_name_another_method": ["Some of these results are doubtful; see the notes after them."], "band_gap_eV": {"HSE06": 2.53, "PBE0": 3.21, "r2SCAN": 1.24}, "binding_energies": {"at_fixed_charge": [{"reaction": "In_Zn(+1) + S_O(0) → In_Zn–S_O(+1)", "binding_eV": {"HSE06": -0.1, "PBE0": -0.1, "r2SCAN": -0.11, "r2SCAN_in_the_large_cell": -0.12}}], "by_fermi_level_in_HSE06": [{"fermi_level": "the valence band's top", "reaction": "In_Zn(+1) + S_O(+2) + 2 e⁻ → In_Zn–S_O(+1)", "binding_eV": {"HSE06": -0.27}}, {"fermi_level": "mid-gap", "reaction": "In_Zn(+1) + S_O(0) → In_Zn–S_O(+1)", "binding_eV": {"HSE06": -0.1}}, {"fermi_level": "the conduction band's bottom", "reaction": "In_Zn(+1) + S_O(0) → In_Zn–S_O(+1)", "binding_eV": {"HSE06": -0.1}}], "between_neutral_defects_in_HSE06": {"binding_eV": {"HSE06": -0.1}, "with_their_carriers_in_the_crystal": ["In_Zn–S_O(+1)", "In_Zn(+1)"]}, "further_apart_in_r2SCAN": {"charge": 1, "about": "Some pairings beyond nearest neighbours, on the nearest pair's kinds of site, each relaxed once at its spin, with no search. A negative energy means that it's bound more strongly.", "pairings": [{"sites_apart_Å": 3.23, "energy_above_the_nearest_pair_eV": {"r2SCAN": -0.3}}, {"sites_apart_Å": 3.79, "energy_above_the_nearest_pair_eV": {"r2SCAN": -0.16}}, {"sites_apart_Å": 3.79, "energy_above_the_nearest_pair_eV": {"r2SCAN": -0.14}}, {"sites_apart_Å": 4.57, "energy_above_the_nearest_pair_eV": {"r2SCAN": -0.08}}, {"sites_apart_Å": 4.57, "energy_above_the_nearest_pair_eV": {"r2SCAN": -0.07}}]}}, "stable_charges_in_HSE06": [1], "charge_transition_levels": [], "parts_alone": {"In_Zn": {"stable_charges_in_HSE06": [1], "charge_transition_levels": []}, "S_O": {"stable_charges_in_HSE06": [2, 0], "charge_transition_levels": [{"transition": "(+2/0)", "above_valence_band_eV": {"HSE06": 0.08, "PBE0": 0.45}, "below_conduction_band_in_HSE06_eV": 2.45}], "levels_of_metastable_charges_between": [{"transition": "(+2/+1)", "above_valence_band_eV": {"HSE06": 0.19, "PBE0": 0.58}, "below_conduction_band_in_HSE06_eV": 2.34}]}}, "states": [{"method": "HSE06", "charge": 3, "stable_for_fermi_levels_eV": null, "net_spin_μB": 0, "structure": "One In lies on a 4-fold site of Zn, with 3 O at 2.03 to 2.06 Å and 1 S at 2.47 Å. One S lies 0.61 Å from a 4-fold site of O, with 1 O at 1.68 Å, 3 Zn at 2.30 to 2.66 Å and 1 In at 2.47 Å. Those two atoms are 2.47 Å apart. Of the host's other atoms, these have drawn together: Zn–Zn from 3.21 to 2.68 Å, Zn–Zn from 3.21 to 2.67 Å and Zn–O from 3.23 to 2.14 Å. Of the host's other atoms, these have drawn apart: O–Zn from 1.98 to 3.43 Å.", "energy_eV": {"HSE06": -2619.292}, "of_which_Kumagai_Oba_correction_eV": 1.98}, {"method": "HSE06", "charge": 1, "stable_for_fermi_levels_eV": [0.0, 2.53], "net_spin_μB": 0, "structure": "One In lies 0.43 Å from a 4-fold site of Zn, with 4 O at 2.05 to 2.64 Å and 1 S at 2.40 Å. One S lies on a 4-fold site of O, with 3 Zn at 2.26 to 2.27 Å and 1 In at 2.40 Å. Those two atoms are 2.40 Å apart.", "energy_eV": {"HSE06": -2619.988}, "of_which_Kumagai_Oba_correction_eV": 0.33, "nearest_atoms": ["In 0.00 0.00 -1.20", "S 0.00 0.00 1.20", "O -1.75 -1.02 -1.53", "O 1.75 -1.02 -1.53", "O 0.00 2.02 -1.52", "Zn -1.85 -1.08 1.92", "Zn 1.85 -1.08 1.92", "Zn 0.00 2.15 1.94", "O 0.00 -0.01 -3.84"], "next_state_found": {"method": "HSE06", "higher_by_eV": {"HSE06": 0.12}, "net_spin_μB": 0, "structure": "One S lies on a 4-fold site of O, with 3 Zn at 2.26 to 2.29 Å and 1 In at 2.35 Å. One In lies on a 4-fold site of Zn, with 3 O at 2.04 to 2.05 Å and 1 S at 2.35 Å. Those two atoms are 2.35 Å apart."}}], "search": {"charges_tried": [-1, 0, 1, 2, 3, 4, 5], "r2SCAN_relaxations_in_the_small_cell": 414, "r2SCAN_relaxations_in_the_main_cell": 17, "HSE06_relaxations": 8}, "host_crystal": {"lattice": "relaxed in r²SCAN", "primitive_cell_Å": ["3.2351 0.0000 0.0000", "-1.6176 2.8017 0.0000", "0.0000 0.0000 5.2112"], "atoms_Å": ["Zn 0.0000 1.8678 5.2096", "Zn 1.6176 0.9339 2.6040", "O 0.0000 1.8678 1.9767", "O 1.6176 0.9339 4.5823"], "static_permittivity_in_r2SCAN_xx_yy_zz": [8.8, 8.8, 9.7], "supercells": {"small": {"atoms": 72, "nearest_image_Å": 10}, "main": {"atoms": 140, "nearest_image_Å": 12.4, "matrix": [[2, 4, -1], [1, -3, -1], [-4, -3, -1]], "k_point": [0.23, -0.23, 0.25]}, "large": {"atoms": 280, "nearest_image_Å": 16}}}, "notes_on_the_results": {"notes_with_values_in_HSE06_unless_they_name_another_method": ["S_O(+2) has more of the host's atoms off their sites than at 0, so its further carriers may be held by the rearranged host as much as by the defect."]}, "run_times": ["search of many r²SCAN relaxations, four at a time, in the small cell, 10 runs (72 atoms): 511 to 1,535 s each on 16 vCPUs (AMD EPYC, Intel Xeon).", "r²SCAN relaxation, in the main cell, 23 runs: 40 to 211 s each on 8 vCPUs (AMD EPYC, Intel Xeon).", "HSE06 band edges, in the primitive cell (4 atoms): 8 s on 32 vCPUs (AMD EPYC).", "r²SCAN band edges, in the primitive cell, 2 runs (4 atoms): 5 to 10 s each on 32 vCPUs (AMD EPYC).", "HSE06 relaxation, in the main cell, 9 runs: 5 to 26 s each on one H100.", "r²SCAN relaxation, in the large cell: 57 s on 32 vCPUs (AMD EPYC).", "r²SCAN relaxation, in the large cell: 6 s on one H100.", "PBE0 relaxation, in the main cell, 2 runs: 5 to 6 s each on one H100.", "PBE0 band edges, in the primitive cell (4 atoms): 7 s on 32 vCPUs (AMD EPYC)."]}